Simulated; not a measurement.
{"formula": "W5Pt3", "space_group": "Cmmm", "property": "relaxed structure and formation energy", "method": {"name": "r²SCAN", "program": "our DFT code", "known_error": "On alloys and other crystals with few anions or none in our tests, it missed measured formation enthalpies by 0.05 eV per atom and volumes by 1.5% on average. Its competing phases and elements may have used any of our builds. Put on one zero, their energies agreed within 0.13 meV per atom in nine of ten, but about one magnetic run in fifty ended in another state."}, "notes": ["A learned potential took the relaxation's first steps, and DFT finished it. No distortion of lower symmetry was looked for, except any that an order of spins or orbitals brings, so the crystal may be unstable against one.", "The values with spin–orbit coupling rest on a further run, with no atom moved. All the others leave it out. In our tests on six compounds, our DFT code and VASP differed by 0.01 eV per atom on average in the coupling's effect on the formation energy.", "The hull is built from a list of measured and predicted phases of these elements, in the same method. Most of those were relaxed by a learned potential and then loosely by DFT, which in a few left the potential's cell as it was.", "In our tests the cohesive energies of 22 transition metals missed by 0.4 eV per atom on average, and a compound carries its elements' errors in proportion.", "The states at the Fermi level are averaged over about 0.1 eV.", "A label such as W1 counts that element's sites, in the structure's order.", "The formation energy is relative to bcc W and fcc Pt.", "Our list of phases has no other structure of this formula, so none was compared."], "structure": {"cell": {"a": 7.836, "b": 8.091, "c": 3.894}, "sites": [["W", "2a", 0, 0, 0], ["W", "4e", 0.25, 0.25, 0], ["W", "4j", 0, 0.2503, 0.5], ["Pt", "2b", 0.5, 0, 0], ["Pt", "4h", 0.2546, 0, 0.5]], "relaxed_in": "r²SCAN", "before_relaxation": {"source": "a calculated one from the Alexandria database", "space_group": "Cmmm", "cell": {"a": 7.881, "b": 8.13, "c": 3.929}, "sites": [["W", "2a", 0, 0, 0], ["W", "4e", 0.25, 0.25, 0], ["W", "4j", 0, 0.2498, 0.5], ["Pt", "2b", 0.5, 0, 0], ["Pt", "4h", 0.2543, 0, 0.5]]}}, "values": {"formation_energy_eV_per_atom": -0.096, "energy_above_hull_meV_per_atom": 99, "cohesive_energy_eV_per_atom": 7.21, "band_gap_eV": 0.0, "states_at_fermi_level_per_eV_per_atom": 0.57, "unenhanced_sommerfeld_coefficient_mJ_per_K2_per_mol_of_atoms": 1.35, "density_g_per_cm3": 20.24, "volume_Å3_per_atom": 15.43, "magnetic_order": "none", "formation_energy_with_spin_orbit_eV_per_atom": -0.083, "band_gap_with_spin_orbit_eV": 0.0, "states_at_fermi_level_with_spin_orbit_per_eV_per_atom": 0.58, "dimensions_of_bonding": 3, "is_polar": false, "nearest_neighbours_Å": {"Pt–Pt": 2.74, "W–W": 2.76, "W–Pt": 2.79}, "neighbours": {"W1": "4 Pt at 2.79 Å and 8 W (4 at 2.81 and 4 at 2.82 Å) [cuboctahedron]", "W2": "6 W (4 at 2.76 and 2 at 2.82 Å) and 6 Pt (4 at 2.81 and 2 at 2.82 Å) [cuboctahedron]", "W3": "6 W (4 at 2.76 and 2 at 2.81 Å) and 6 Pt (2 at 2.79, 2 at 2.81 and 2 at 2.84 Å) [cuboctahedron]", "Pt1": "4 Pt at 2.74 Å and 8 W (4 at 2.81 and 4 at 2.82 Å) [cuboctahedron]", "Pt2": "2 Pt at 2.74 Å and 10 W (4 at 2.79, 4 at 2.81 and 2 at 2.84 Å) [cuboctahedron]"}, "lowest_mixture_of_other_formulas": [{"formula": "WPt2", "space_group": "Immm", "share_of_atoms": 0.562, "formation_energy_eV_per_atom": -0.348, "structure_is_from": "the Materials Project"}, {"formula": "W", "share_of_atoms": 0.438}], "energy_above_that_mixture_meV_per_atom": 99}, "notes_on_the_results": {"notes": ["No lower state came from starting with parallel or opposed spins."]}, "run_times": {"relaxation_and_ground_state": ["The learned potential PET-MAD, first guess at the structure, which DFT may not use (8 atoms): 13 s on 4 vCPUs (Intel Xeon).", "Our DFT code, r²SCAN single point, 13 runs: from 4 s (8 atoms, 300 k-points, light settings) to 42 s (8 atoms, 250 k-points, spin-polarised, light settings) on 4 vCPUs, summing to 3.6 min.", "Our DFT code, r²SCAN relaxation (8 atoms, 300 k-points, 6 steps): 27 s on 4 vCPUs (Intel Xeon Platinum 8488C).", "Our DFT code, r²SCAN single point with band energies (8 atoms, 350 k-points, bands at 283 k-points): 11 s on 4 vCPUs (AMD EPYC 9R05).", "Our DFT code, r²SCAN single point with density of states (8 atoms, 200 k-points, 1,600-point k-mesh for the density of states): 13 s on 4 vCPUs (Intel Xeon 6975P-C).", "Our DFT code, r²SCAN+SOC single point with density of states (8 atoms, 200 k-points, 1,600-point k-mesh for the density of states): 4 s on one H100 GPU.", "Together these used 19 vCPU-minutes and 4 s of an H100."]}}